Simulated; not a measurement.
{"formula": "Rb3KBe2F8", "space_group": "P-3m1", "property": "relaxed structure and formation energy", "method": {"name": "r²SCAN", "program": "dft", "known_error": "On oxides and halides in our tests, it missed measured formation enthalpies by 0.07 eV per atom and volumes by 1% on average. Its competing phases and elements may have used any of our builds. Put on one zero, their energies agreed within 0.13 meV per atom in nine of ten, but about one magnetic run in fifty ended in another state."}, "notes": ["A learned potential took the relaxation's first steps, and DFT finished it. No distortion of lower symmetry was looked for, except any that an order of spins or orbitals brings, so the crystal may be unstable against one.", "The hull is built from a list of measured and predicted phases of these elements, in the same method. Most of those were relaxed by a learned potential and then loosely by DFT, which in a few left the potential's cell as it was.", "A label such as Rb1 counts that element's sites, in the structure's order.", "The formation energy is relative to bcc Rb, bcc K, hcp Be and F₂ molecules.", "Our list of phases has no other structure of this formula, so none was compared.", "The gap of a halide in r²SCAN is typically 25 to 35% too narrow, by our tests."], "structure": {"cell": {"a": 5.919, "c": 7.658}, "sites": [["Rb", "1a", 0, 0, 0], ["Rb", "2d", "1/3", "2/3", 0.3248], ["K", "1b", 0, 0, 0.5], ["Be", "2d", "1/3", "2/3", 0.7821], ["F", "2d", "1/3", "2/3", 0.9798], ["F", "6i", 0.1915, 0.8085, 0.7057]], "relaxed_in": "r²SCAN", "before_relaxation": {"source": "a calculated one, made by putting other elements into a structure from the Materials Project or the Crystallography Open Database and relaxing it with the learned potential PET-OMat", "space_group": "P-3m1", "cell": {"a": 6.047, "c": 7.854}, "sites": [["Rb", "1a", 0, 0, 0], ["Rb", "2d", "1/3", "2/3", 0.3127], ["K", "1b", 0, 0, 0.5], ["Be", "2d", "1/3", "2/3", 0.7784], ["F", "2d", "1/3", "2/3", 0.9743], ["F", "6i", 0.192, 0.808, 0.7049]]}}, "values": {"formation_energy_eV_per_atom": -3.284, "energy_above_hull_meV_per_atom": 29, "cohesive_energy_eV_per_atom": 4.55, "band_gap_eV": 7.4, "gap_is_direct": false, "least_direct_gap_eV": 7.42, "density_g_per_cm3": 3.33, "volume_Å3_per_atom": 16.6, "magnetic_order": "none", "dimensions_of_bonding": 3, "is_polar": false, "nearest_neighbours_Å": {"Be–F": 1.51, "K–F": 2.52, "Rb–F": 2.64}, "neighbours": {"Rb1": "12 F (6 at 2.99 and 6 at 3.42 Å)", "Rb2": "10 F (1 at 2.64, 6 at 2.98 and 3 at 3.26 Å)", "K": "6 F at 2.52 Å [KF₆ octahedron, angles 85 to 95°]", "Be": "4 F (1 at 1.51 and 3 at 1.57 Å) [BeF₄ tetrahedron]", "F1": "1 Be at 1.51 Å and 4 Rb (1 at 2.64 and 3 at 3.42 Å)", "F2": "1 Be at 1.57 Å, 1 K at 2.52 Å and 4 Rb (2 at 2.98, 1 at 2.99 and 1 at 3.26 Å)"}, "shortest_distances_of_other_pairs_Å": {"Rb–Be": 3.5, "Rb–K": 3.67}, "lowest_mixture_of_other_formulas": [{"formula": "Rb2BeF4", "space_group": "Pnma", "share_of_atoms": 0.75, "formation_energy_eV_per_atom": -3.31, "structure_is_from": "the Materials Project"}, {"formula": "K2BeF4", "space_group": "Pnma", "share_of_atoms": 0.25, "formation_energy_eV_per_atom": -3.322, "structure_is_from": "the Materials Project"}], "energy_above_that_mixture_meV_per_atom": 29}, "notes_on_the_results": {"notes": ["No moments survive from a start with parallel spins.", "The band gap is indirect, from K to Γ. The least direct gap lies at Γ."]}, "run_times": {"relaxation_and_ground_state": ["The learned potential PET-MAD, first guess at the structure, which DFT may not use (14 atoms): 22 s on 4 vCPUs (AMD EPYC).", "r²SCAN single point, 2 runs (14 atoms): 12 s (48 k-points, spin-polarised) and 28 s (240 k-points) on 4 vCPUs (Intel Xeon).", "r²SCAN relaxation (14 atoms, 48 k-points, 5 steps): 23 s on 4 vCPUs (Intel Xeon).", "r²SCAN single point with band energies, 2 runs (14 atoms, 48 k-points): 8 s (bands at 7 k-points) and 26 s (bands at 39 k-points) on 4 vCPUs (Intel Xeon).", "Together these used 7.9 vCPU-minutes."]}}